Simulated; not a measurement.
{"formula": "BaP10", "space_group": "Cmc2_1", "property": "point defect", "of": {"defect": "S on P's site", "site": ["P", "4a", 0, 0.1879, 0.5779]}, "method": {"name": "HSE06 supercell at one k-point, with the atoms held where r²SCAN left them after a search in PBEsol, and corrected for its size", "program": "VASP 6.6.1, with our DFT code for the band gap and the permittivities, and pydefect 0.10.1 for the correction", "known_error": "Twenty donors' levels were 0.13 eV from measured ones on average, but the eight deeper than 0.1 eV were 0.3 off and the worst 1.2."}, "notes": ["Only the nearest neighbours are listed, so longer bonds may be left out.", "The remaining notes are on the crystal's structure and ground state.", "The gap in r²SCAN is typically 20 to 30% too narrow, by our tests."], "caution": "Some of these results are doubtful; see the notes after them.", "values": {"host_band_gap_eV": 1.95, "stable_charges": [1, -1], "transition_levels": [{"charges": "+1/-1", "above_valence_band_eV": 1.36, "below_conduction_band_eV": 0.59}]}, "structure": {"cell": {"a": 6.485, "b": 12.864, "c": 12.119}, "sites": [["Ba", "4a", 0, 0.1868, 0], ["P", "4a", 0, 0.0682, 0.4482], ["P", "4a", 0, 0.0907, 0.726], ["P", "4a", 0, 0.1879, 0.5779], ["P", "4a", 0, 0.3901, 0.4005], ["P", "4a", 0, 0.4087, 0.2234], ["P", "4a", 0, 0.4471, 0.9404], ["P", "8b", 0.2453, 0.3746, 0.8409], ["P", "8b", 0.2496, 0.0228, 0.1906]], "relaxed_in": "r²SCAN", "starting_structure": "a calculated one from the Materials Project"}, "ground_state": {"method": "r²SCAN", "program": "our DFT code", "energy_above_hull_meV_per_atom": 0, "magnetic_order": "none"}, "notes_on_the_results": {"notes": ["Charges from +1 to −1 were calculated, in a supercell of 66 atoms whose images lie 11.7 Å apart. There, at one mean-value k-point, away from Γ, VASP relaxed 14 defect structures with PBEsol, and then, with r²SCAN, the best at each charge that the defect held. A relaxation stops, often at its first step in the second functional, once it is predicted to gain under 4 meV more in the first or 8 meV in the second, and that gain is counted. One that runs out of steps may have up to 50 meV left. The size correction (after Kumagai and Oba) uses a static permittivity of 10.1 to 14.3 by axis. Of three sites it is on the one that is lowest at a charge of +1, by 0.96 and 1.03 eV in PBEsol. Its other charges were started only there, and on another site its levels may differ. Of the eight sites that P has, only three were calculated.", "VASP then ran HSE06 on three of the defect's structures and on the perfect cell, with the atoms held. Those are the states that were stable in r²SCAN or might become so, and the hybrid hasn't tested any other charge. The valence-band top is the perfect cell's highest level, moved by r²SCAN's step from its k-point to the true top, and the gap of 1.9 eV is HSE06's by our DFT code.", "As the Fermi level rises through the gap, the defect's charge goes from +1 to −1. (+1/−1) lies 1.36 eV above the valence-band top and 0.59 eV below the conduction-band bottom. It takes more than one electron at once (negative U), and there the charge 0 lies 0.15 eV higher.", "Counting from the valence-band top, the study from r²SCAN's energies, in the same gap, has (+1/−1) at 1.33 eV.", "At a charge of +1, it has 2 P at 2.15 Å, where P had 2 P at 2.19 Å. At a charge of −1, it has 1 P at 2.05 Å, where P had 2 P at 2.19 Å (of which 1 P is now 3.37 Å away), and lies 1.0 Å off the site."]}, "run_times": {"this_property": ["Our DFT code, r²SCAN single point (22 atoms, 24 k-points): 17 s on 4 vCPUs (Intel Xeon 6975P-C).", "Our DFT code, HSE06 single point with band energies (22 atoms, 75 k-points, bands at 5 k-points): 7.6 min on 32 vCPUs (Intel Xeon).", "Our DFT code, r²SCAN single point with band energies (22 atoms, 75 k-points, bands at 4 k-points): 14 s on 4 vCPUs (AMD EPYC 9R45).", "Our DFT code, r²SCAN DFPT Γ-point phonons, permittivity and Born charges with their ground state (22 atoms, 48 k-points, further k-points of its own for the field's response): 2.4 min on 16 vCPUs (AMD EPYC).", "pydefect, finite-size charge corrections, 15 runs: 2 to 3 s each on 4 vCPUs, summing to 33 s.", "Its runs, timed or not, include those on the perfect crystal, and the semilocal search for the defect's structures."]}}